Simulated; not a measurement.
{"formula": "MgAg6Zn5", "space_group": "Cmmm", "property": "relaxed structure and formation energy", "method": {"name": "r²SCAN", "program": "dft", "known_error": "On alloys and other crystals with few anions or none in our tests, it missed measured formation enthalpies by 0.05 eV per atom and volumes by 1.5% on average. Its competing phases and elements may have used any of our builds. Put on one zero, their energies agreed within 0.13 meV per atom in nine of ten, but about one magnetic run in fifty ended in another state."}, "notes": ["The hull is built from a list of measured and predicted phases of these elements, in the same method. Most of those were relaxed by a learned potential and then loosely by DFT, which in a few left the potential's cell as it was.", "In our tests the cohesive energies of 22 transition metals missed by 0.4 eV per atom on average, and a compound carries its elements' errors in proportion.", "The states at the Fermi level are averaged over about 0.1 eV.", "A label such as Ag1 counts that element's sites, in the structure's order.", "The formation energy is relative to hcp Mg, fcc Ag and hcp Zn."], "values": {"formation_energy_eV_per_atom": -0.064, "energy_above_hull_meV_per_atom": 16, "cohesive_energy_eV_per_atom": 2.25, "band_gap_eV": 0.0, "states_at_fermi_level_per_eV_per_atom": 0.23, "unenhanced_sommerfeld_coefficient_mJ_per_K2_per_mol_of_atoms": 0.54, "density_g_per_cm3": 8.72, "volume_Å3_per_atom": 15.85, "magnetic_order": "none", "dimensions_of_bonding": 3, "is_polar": false, "nearest_neighbours_Å": {"Ag–Zn": 2.68, "Mg–Ag": 2.77}, "neighbours": {"Mg": "8 Ag (4 at 2.77 and 4 at 2.80 Å) and 6 Zn (4 at 3.11 and 2 at 3.21 Å)", "Ag1": "6 Zn (2 at 2.68, 2 at 2.71 and 2 at 2.74 Å), 2 Mg at 2.77 Å and 5 Ag (1 at 3.11 and 4 at 3.18 Å)", "Ag2": "7 Zn at 2.71 to 2.78 Å, 1 Mg at 2.80 Å and 6 Ag at 3.05 to 3.26 Å", "Zn1": "8 Ag (4 at 2.71 and 4 at 2.78 Å), 4 Zn at 3.11 Å and 2 Mg at 3.21 Å", "Zn2": "8 Ag (4 at 2.74 and 4 at 2.76 Å), 2 Mg at 3.11 Å and 4 Zn (2 at 3.20 and 2 at 3.21 Å)", "Zn3": "8 Ag (2 at 2.68, 2 at 2.71 and 4 at 2.73 Å) and 6 Zn (2 at 3.11, 2 at 3.20 and 2 at 3.21 Å)"}, "lowest_mixture_of_other_formulas": [{"formula": "Ag6Zn7", "space_group": "R-3m", "share_of_atoms": 0.695, "formation_energy_eV_per_atom": -0.052, "structure_is_from": "Alexandria"}, {"formula": "MgAg3", "space_group": "Cmcm", "share_of_atoms": 0.22, "formation_energy_eV_per_atom": -0.13, "structure_is_by_analogy": true}, {"formula": "Mg2AgZn3", "space_group": "R-3m", "share_of_atoms": 0.085, "formation_energy_eV_per_atom": -0.176, "structure_is_from": "Alexandria"}], "energy_above_that_mixture_meV_per_atom": 16}, "structure": {"cell": {"a": 4.444, "b": 13.312, "c": 6.429}, "sites": [["Mg", "2a", 0, 0, 0], ["Ag", "4l", 0, 0.5, 0.2581], ["Ag", "8n", 0, 0.1713, 0.2534], ["Zn", "2d", 0, 0, 0.5], ["Zn", "4i", 0, 0.3365, 0], ["Zn", "4j", 0, 0.3363, 0.5]], "relaxed_in": "r²SCAN", "before_relaxation": {"source": "a calculated one from the Alexandria database", "space_group": "C2/m", "cell": {"a": 4.442, "b": 13.466, "c": 6.614, "beta": 90.7}, "sites": [["Mg", "2a", 0, 0, 0], ["Ag", "4i", 0.4994, 0, 0.7422], ["Ag", "8j", 0, 0.1702, 0.2525], ["Zn", "2c", 0, 0, 0.5], ["Zn", "4g", 0, 0.3362, 0], ["Zn", "4h", 0, 0.3355, 0.5]]}}, "notes_on_the_results": {"notes": ["DFT reaches this structure both by itself and after a learned potential has taken the relaxation's first steps. No distortion of lower symmetry was looked for, except any that an order of spins or orbitals brings, so the crystal may be unstable against one.", "The crystal's relaxation began in space group C2/m with 12 atoms in the primitive cell, and ended within 0.03 Å of the higher symmetry of space group Cmmm.", "Another structure of this formula, one from Alexandria in space group Immm, lies 3 meV per atom above the crystal, which counts as a tie, and has nearly the same volume.", "No lower state came from starting with parallel spins."]}, "run_times": {"relaxation_and_ground_state": ["The learned potential PET-MAD, first guess at the structure, which DFT may not use (12 atoms): 12 s on 4 vCPUs (AMD EPYC).", "r²SCAN single point, 5 runs (12 atoms): from 12 s (162 k-points, light settings) to 22 s (162 k-points, spin-polarised, light settings) on 4 vCPUs (Intel Xeon), summing to 93 s.", "r²SCAN single point (12 atoms, 480 k-points): 11 s on 16 vCPUs (Intel Xeon).", "r²SCAN relaxation, 4 runs (12 atoms): from 6 s (72 k-points, 5 steps) to 46 s (480 k-points, 13 steps) on 16 vCPUs, summing to 98 s.", "r²SCAN single point with band energies (12 atoms, 216 k-points, bands at 214 k-points): 15 s on 16 vCPUs (Intel Xeon).", "Together these used 40 vCPU-minutes."]}}